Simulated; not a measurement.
{"formula": "YCuGa", "space_group": "P6_3/mmc", "property": "relaxed structure and formation energy", "method": {"name": "r²SCAN", "program": "dft", "known_error": "On alloys and other crystals with few anions or none in our tests, it missed measured formation enthalpies by 0.05 eV per atom and volumes by 1.5% on average. Its competing phases and elements may have used any of our builds. Put on one zero, their energies agreed within 0.13 meV per atom in nine of ten, but about one magnetic run in fifty ended in another state."}, "notes": ["A learned potential took the relaxation's first steps, and DFT finished it. No distortion of lower symmetry was looked for, except any that an order of spins or orbitals brings, so the crystal may be unstable against one.", "The hull is built from a list of measured and predicted phases of these elements, in the same method. Most of those were relaxed by a learned potential and then loosely by DFT, which in a few left the potential's cell as it was.", "In our tests the cohesive energies of 22 transition metals missed by 0.4 eV per atom on average, and a compound carries its elements' errors in proportion.", "The states at the Fermi level are averaged over about 0.1 eV.", "The formation energy is relative to hcp Y (ferromagnetic in r²SCAN, unlike the real metal; the moments lower that metal by about 40 meV per Y atom), fcc Cu and α-Ga."], "values": {"formation_energy_eV_per_atom": -0.56, "energy_above_hull_meV_per_atom": 21, "cohesive_energy_eV_per_atom": 4.18, "band_gap_eV": 0.0, "states_at_fermi_level_per_eV_per_atom": 0.52, "unenhanced_sommerfeld_coefficient_mJ_per_K2_per_mol_of_atoms": 1.22, "density_g_per_cm3": 6.43, "volume_Å3_per_atom": 19.14, "magnetic_order": "none", "dimensions_of_bonding": 3, "is_polar": false, "nearest_neighbours_Å": {"Cu–Ga": 2.49, "Y–Cu": 3.06}, "neighbours": {"Y": "6 Cu at 3.06 Å, 6 Ga at 3.06 Å and 2 Y at 3.55 Å", "Cu": "3 Ga at 2.49 Å and 6 Y at 3.06 Å", "Ga": "3 Cu at 2.49 Å and 6 Y at 3.06 Å"}, "lowest_mixture_of_other_formulas": [{"formula": "Y3Cu2Ga3", "space_group": "Cmcm", "share_of_atoms": 0.615, "formation_energy_eV_per_atom": -0.609, "structure_is_from": "Alexandria"}, {"formula": "Y3Cu2Ga4", "space_group": "C2/m", "share_of_atoms": 0.231, "formation_energy_eV_per_atom": -0.644, "structure_is_from": "Alexandria"}, {"formula": "YCu5", "space_group": "P6/mmm", "share_of_atoms": 0.154, "formation_energy_eV_per_atom": -0.194, "structure_is_from": "the Materials Project"}], "energy_above_that_mixture_meV_per_atom": -6}, "structure": {"cell": {"a": 4.32, "c": 7.104}, "sites": [["Y", "2a", 0, 0, 0], ["Cu", "2c", "1/3", "2/3", 0.25], ["Ga", "2d", "1/3", "2/3", 0.75]], "relaxed_in": "r²SCAN", "before_relaxation": {"source": "a calculated one from the Open Quantum Materials Database", "space_group": "P6_3/mmc", "cell": {"a": 4.307, "c": 7.147}, "sites": [["Y", "2a", 0, 0, 0], ["Cu", "2c", "1/3", "2/3", 0.25], ["Ga", "2d", "1/3", "2/3", 0.75]]}}, "notes_on_the_results": {"notes": ["The crystal lies 21 meV per atom above another structure of this formula, one from Alexandria in space group Pnma. That structure has a formation energy of −0.580 eV per atom and 18.8 Å³ per atom, and is listed with 12 atoms in its primitive cell. On its own mesh of k-points, that structure's gap is zero in r²SCAN.", "No lower state came from starting with parallel or opposed spins."]}, "run_times": {"relaxation_and_ground_state": ["The learned potential PET-MAD, first guess at the structure, which DFT may not use (6 atoms): 9 s on 4 vCPUs (AMD EPYC).", "r²SCAN single point, 12 runs: from 7 s (6 atoms, 320 k-points, light settings) to 45 s (12 atoms, 160 k-points, spin-polarised, light settings) on 4 vCPUs (Intel Xeon), summing to 3.5 min.", "r²SCAN single point (12 atoms, 256 k-points, spin-polarised, light settings): 35 s on 16 vCPUs (Intel Xeon).", "r²SCAN relaxation (6 atoms, 486 k-points, 5 steps): 18 s on 4 vCPUs (Intel Xeon).", "r²SCAN single point with band energies (6 atoms, 486 k-points, bands at 174 k-points): 19 s on 4 vCPUs (Intel Xeon).", "Together these used 26 vCPU-minutes."]}}